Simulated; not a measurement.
{"formula": "Ba2(BO3)Br", "space_group": "P-3m1", "property": "spin–orbit splittings at the band edges", "method": {"name": "r²SCAN with spin–orbit coupling", "program": "dft", "known_error": "In our tests on 11 semiconductors with no atom heavier than tellurium, r²SCAN's split-off energies were typically 5% under the measured ones (in Carrier and Wei, arXiv:cond-mat/0403409), while its gaps are usually too narrow, and its spin splittings have had only one test against measurement (Sakano et al., arXiv:1205.3005)."}, "notes": ["The bands, and so the gap, were made self-consistent with spin–orbit coupling, with no atom moved.", "The crystal has an inversion, which with time reversal keeps every level twofold, so no band's spins are split.", "The remaining notes are on the crystal's structure and ground state.", "The gap in r²SCAN is typically 20 to 30% too narrow, by our tests."], "values": {"r²SCAN_gap_without_the_coupling_eV": 3.97, "r²SCAN_gap_with_the_coupling_eV": 3.97, "valence_top_at": "Γ", "conduction_bottom_at": "Γ", "valence_spin_splitting_meV": 0, "valence_spin_splitting_coefficient_α_eV_Å": 0, "conduction_spin_splitting_meV": 0, "conduction_spin_splitting_coefficient_α_eV_Å": 0}, "structure": {"cell": {"a": 5.527, "c": 11.089}, "sites": [["Ba", "2d", "1/3", "2/3", 0.0733], ["Ba", "2d", "1/3", "2/3", 0.7019], ["B", "2c", 0, 0, 0.1322], ["O", "6i", 0.1449, 0.8551, 0.8681], ["Br", "2d", "1/3", "2/3", 0.3874]], "relaxed_in": "r²SCAN", "starting_structure": "a calculated one from the Open Quantum Materials Database"}, "ground_state": {"method": "r²SCAN", "program": "dft", "energy_above_hull_meV_per_atom": 0, "magnetic_order": "none"}, "notes_on_the_results": {"notes": ["Without the coupling, neither edge is a threefold level that lies clear of the other bands, so no split-off energy is given."]}, "run_times": {"this_property": ["r²SCAN+SOC single point with band energies (14 atoms, 36 k-points, with a search for the band edges over many further k-points): 13 s on 16 vCPUs (AMD EPYC)."]}}